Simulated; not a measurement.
{"formula": "Li3PaTi2Te6", "space_group": "C2/m", "property": "relaxed structure and formation energy", "method": {"name": "r²SCAN+rVV10", "program": "dft", "known_error": "On compounds of Pa to Cm in our tests, with or without rVV10, it missed over 50 measured formation enthalpies by 0.07 to 0.08 eV per atom and 147 volumes by 2.2% on average. Its competing phases and elements may have used any of our builds. Put on one zero, their energies agreed within 0.13 meV per atom in nine of ten, but about one magnetic run in fifty ended in another state."}, "notes": ["A learned potential took the relaxation's first steps, and DFT finished it. No distortion of lower symmetry was looked for, except any that an order of spins or orbitals brings, so the crystal may be unstable against one.", "The values with spin–orbit coupling rest on a further run, with no atom moved and the spins started along c. All the others leave it out. With Pa to Cm we haven't tested the coupling's effect on the formation energy against measurement, and it can differ much between functionals and between programs.", "The hull is built from a list of measured and predicted phases of these elements, in the same method. Most of those were relaxed by a learned potential and then loosely by DFT, which in a few left the potential's cell as it was.", "In our tests the cohesive energies of 22 transition metals missed by 0.4 eV per atom on average, and a compound carries its elements' errors in proportion.", "In our tests the cohesive energies of Th to Cm missed by up to 1 eV per atom.", "A label such as Li1 counts that element's sites, in the structure's order.", "Our list of phases has no other structure of this formula, so none was compared.", "Few compounds of Pa have been made, so a missing competing phase is likelier than usual.", "A partly filled 5f shell has several states in r²SCAN, and a calculation can end in one that is up to 0.1 eV per atom above the lowest, with another gap and another ranking of the magnetic orders. In our tests, r²SCAN's volumes for metals with moments on uranium, plutonium or americium ran from 6% too small to 15% too large.", "Protactinium has no stable isotope, so this crystal is radioactive.", "r²SCAN+rVV10 can give a metal moments that are too large, or that the real one lacks, and can choose the wrong order."], "caution": "Some of these results are doubtful; see the notes after them.", "structure": {"cell": {"a": 7.057, "b": 12.199, "c": 7.448, "beta": 108.19}, "sites": [["Li", "2a", 0, 0, 0], ["Li", "4g", 0, 0.3457, 0], ["Pa", "2d", 0, 0.5, 0.5], ["Ti", "4h", 0, 0.1813, 0.5], ["Te", "4i", 0.2245, 0, 0.7363], ["Te", "8j", 0.2381, 0.1735, 0.2482]], "relaxed_in": "r²SCAN+rVV10", "before_relaxation": {"source": "a calculated one from the Alexandria database", "space_group": "C2/m", "cell": {"a": 7.054, "b": 12.183, "c": 7.509, "beta": 108.09}, "sites": [["Li", "2a", 0, 0, 0], ["Li", "4g", 0, 0.3465, 0], ["Pa", "2d", 0, 0.5, 0.5], ["Ti", "4h", 0, 0.1814, 0.5], ["Te", "4i", 0.2222, 0, 0.7346], ["Te", "8j", 0.2371, 0.1741, 0.2481]]}}, "values": {"formation_energy_eV_per_atom": -1.01, "energy_above_hull_meV_per_atom": 18, "cohesive_energy_eV_per_atom": 4.06, "band_gap_eV": 0.0, "states_at_fermi_level_per_eV_per_atom": 0.07, "unenhanced_sommerfeld_coefficient_mJ_per_K2_per_mol_of_atoms": 0.15, "density_g_per_cm3": 6.07, "volume_Å3_per_atom": 25.38, "magnetic_order": "antiferromagnetic", "kind_of_order_is_decided_in_this_method": false, "net_moment_μB_per_formula_unit": 0.0, "formation_energy_with_spin_orbit_eV_per_atom": -1.008, "band_gap_with_spin_orbit_eV": 0.0, "states_at_fermi_level_with_spin_orbit_per_eV_per_atom": 0.08, "dimensions_of_bonding": 3, "is_polar": false, "nearest_neighbours_Å": {"Ti–Te": 2.81, "Li–Te": 2.88, "Pa–Te": 3.0}, "neighbours": {"Li1": "6 Te (2 at 2.88 and 4 at 2.96 Å) [LiTe₆ octahedron, angles 84 to 96°]", "Li2": "6 Te (2 at 2.95, 2 at 2.97 and 2 at 3.00 Å) [LiTe₆ octahedron, angles 84 to 101°]", "Pa": "6 Te (2 at 3.00 and 4 at 3.04 Å) [PaTe₆ octahedron]", "Ti": "6 Te (2 at 2.81, 2 at 2.88 and 2 at 2.96 Å) [TiTe₆ octahedron, angles 83 to 102°]", "Te1": "3 Li (1 at 2.88 and 2 at 2.97 Å), 2 Ti at 2.96 Å and 1 Pa at 3.00 Å", "Te2": "2 Ti at 2.81 and 2.88 Å, 3 Li (1 at 2.95, 1 at 2.96 and 1 at 3.00 Å) and 1 Pa at 3.04 Å"}, "shortest_distances_of_other_pairs_Å": {"Li–Li": 3.77, "Pa–Ti": 3.89, "Ti–Ti": 3.91}, "lowest_mixture_of_other_formulas": [{"formula": "Ti3Te4", "space_group": "C2/m", "share_of_atoms": 0.389, "formation_energy_eV_per_atom": -0.875, "structure_is_from": "the Materials Project"}, {"formula": "Li2Te", "space_group": "Fm-3m", "share_of_atoms": 0.375, "formation_energy_eV_per_atom": -1.178, "structure_is_from": "the Materials Project"}, {"formula": "Pa7Te12", "space_group": "P-6", "share_of_atoms": 0.132, "formation_energy_eV_per_atom": -1.039, "structure_is_by_analogy": true}, {"formula": "PaTe2", "space_group": "Immm", "share_of_atoms": 0.104, "formation_energy_eV_per_atom": -1.044, "structure_is_by_analogy": true}], "energy_above_that_mixture_meV_per_atom": 18}, "notes_on_the_results": {"notes": ["The states at the Fermi level are averaged over about 0.1 eV. Its bands overlap so little that this average may be what gives it most of them, so they and the Sommerfeld coefficient are only rough.", "Through its 6 Te, each Li shares edges with 6 Li, 2 Pa and 4 Ti, and corners with 2 Pa and 4 Ti. Through its 6 Te, Pa shares edges with 6 Li and 6 Ti, and corners with 6 Li. Through its 6 Te, Ti shares edges with 6 Li, 3 Pa and 3 Ti, and corners with 6 Li.", "The formation energy is relative to bcc Li, tetragonal Pa, ω-Ti (lower in r²SCAN+rVV10 than its usual form) and trigonal Te.", "The moments on protactinium are the spins alone, without the orbital moment, which opposes the spin and is usually as large or larger. The real moments on protactinium, and their order, may be quite different, and in many such metals they vanish.", "The magnetic order is undecided, since the lowest states are too close to rank with confidence.", "Any gap is under 0.05 eV, as the valence and conduction bands touch or nearly do. They are at most 0.04 eV apart. DFT can miss strong correlation in the 5f bands of protactinium, so the real states at the Fermi level may be quite different.", "With spin–orbit coupling any gap is at most 0.03 eV.", "Its bands, in r²SCAN+rVV10, touch or overlap only slightly, and that functional can close a real gap."]}, "run_times": {"relaxation_and_ground_state": ["The learned potential PET-MAD, first guess at the structure, which DFT may not use (12 atoms): 17 s on 4 vCPUs (AMD EPYC).", "r²SCAN+rVV10 single point (12 atoms, 32 k-points, spin-polarised): 33 s on 4 vCPUs (Intel Xeon).", "r²SCAN+rVV10 single point, 21 runs: from 9 s (12 atoms, 108 k-points, spin-polarised, light settings) to 2.1 min (48 atoms, 48 k-points, spin-polarised, light settings) on 16 vCPUs (Intel Xeon), summing to 13 min.", "r²SCAN+rVV10 relaxation (12 atoms, 160 k-points, spin-polarised, 7 steps): 47 s on 16 vCPUs (Intel Xeon).", "r²SCAN+rVV10 single point, 3 runs (24 atoms, spin-polarised, light settings): from 54 s to 2.0 min (both of those: 72 k-points) on 16 vCPUs (Intel Xeon), summing to 4.9 min.", "r²SCAN+rVV10 single point with band energies, 3 runs (24 atoms, 144 k-points, spin-polarised): from 43 s (bands at 10 k-points) to 3.9 min (bands at 132 k-points) on 16 vCPUs (Intel Xeon), summing to 5.9 min.", "r²SCAN+rVV10 single point with density of states (24 atoms, 32 k-points, 256-point k-mesh for the density of states, spin-polarised): 1.7 min on 16 vCPUs (Intel Xeon).", "r²SCAN+rVV10+SOC single point with density of states (24 atoms, 32 k-points, 256-point k-mesh for the density of states): 32 min on 16 vCPUs (Intel Xeon).", "r²SCAN+rVV10+SOC single point with band energies (24 atoms, 32 k-points, bands at 10 k-points): 2.0 min on 16 vCPUs (Intel Xeon).", "Together these used 16 vCPU-hours."]}}